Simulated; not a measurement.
{"formula": "In16Sn12Bi", "space_group": "Cm", "property": "orbital make-up of the electronic states", "method": {"name": "r²SCAN, with Löwdin's projections of the states", "program": "our DFT code", "known_error": "In our tests on 61 crystals, our DFT code and VASP agreed within 0.05 eV on a centre and 1 point on a share nine times in ten, but another choice of orbitals often changes a share by 10 to 60% of itself, and typically moves a centre by 0.1 eV, or by 0.3 for an early metal's d and 0.7 for a metal's p."}, "notes": ["Our DFT code projects the states on free atoms' orbitals, made orthogonal by Löwdin's method, and our own script averages over energy, so counts and shares are approximate.", "A shell's centre is the mean energy of the middle 80% of its filled states, over all its element's atoms, and its marks are the means around their 10% and 90% points. Its count includes its share of the bonds, so a formally empty shell has one too.", "Energies are from the Fermi level, and states are counted down to −17 eV. A shell may have gaps between its marks, so its centre is a mean and needn't be a level. Weight in a distant band can pull a mark far out, and the centre too.", "Densities of states are of both spins, and are converged to about 5%, except beside narrow peaks and in dips. Those at the Fermi level are averaged over about 0.1 eV, so beside a steep edge they take in its tail.", "The rest of the states lies in shells that aren't named, such as most elements' outer s, or in no orbital, as between the atoms.", "These states are calculated without spin–orbit coupling, which would split Bi 6p, In 5p and Sn 5p.", "The remaining notes are on the crystal's structure and ground state.", "r²SCAN puts grey tin, the reference for Sn, about 0.1 eV per atom too far below white tin, the metal (against the real difference in Mehl et al., arXiv:2010.07168). So a metal's formation energy can be about 0.1 eV too high for each Sn atom, as our fit to measured intermetallics also finds, with a wide scatter. That changes its energy above the hull only where elemental Sn is a competing phase."], "caution": "The crystal's structure or ground state is in some doubt; see the notes after the results.", "values": {"filled_shells": {"In 5s": {"electrons_per_atom": 1.3, "centre_eV": -4.79, "lower_mark_eV": -8.5, "upper_mark_eV": -1.2}, "In 5p": {"electrons_per_atom": 1.7, "centre_eV": -3.56, "lower_mark_eV": null, "upper_mark_eV": -0.6}, "Sn 5s": {"electrons_per_atom": 1.5, "centre_eV": -6.83, "lower_mark_eV": -9.6, "upper_mark_eV": -2.2}, "Sn 5p": {"electrons_per_atom": 2.4, "centre_eV": -2.96, "lower_mark_eV": -7.3, "upper_mark_eV": -0.6}, "Bi 6s": {"electrons_per_atom": 1.8, "centre_eV": -10.85, "lower_mark_eV": -11.5, "upper_mark_eV": -4.8}, "Bi 6p": {"electrons_per_atom": 3.2, "centre_eV": -2.77, "lower_mark_eV": -6.3, "upper_mark_eV": -0.7}}, "states_at_the_fermi_level_per_eV_per_atom": 0.42, "mean_states_per_eV_per_atom_in_ranges_from_the_fermi_level": {"−1.5 to 0 eV": 0.48, "−0.3 to 0 eV": 0.46, "0 to 0.3 eV": 0.43, "0 to 1.5 eV": 0.47}, "shares_at_the_fermi_level_percent": {"Sn 5p": 37, "In 5p": 36, "In 5s": 14, "Sn 5s": 7, "Bi 6p": 3, "the rest": 2}, "states_at_the_fermi_level_per_eV_per_atom_of_its_element": {"In 5s": 0.11, "In 5p": 0.28, "Sn 5s": 0.069, "Sn 5p": 0.38, "Bi 6s": 0.045, "Bi 6p": 0.35}}, "structure": {"cell": {"a": 12.912, "b": 14.823, "c": 9.213, "beta": 109.11}, "sites": [["In", "2a", 0, 0, 0], ["In", "2a", -0.0201, 0, 0.3258], ["In", "2a", 0.3074, 0, 0.5531], ["In", "2a", 0.5412, 0, 0.479], ["In", "4b", 0.032, 0.3022, 0.1972], ["In", "4b", 0.1275, 0.2167, -0.0564], ["In", "4b", 0.2524, 0.3701, 0.176], ["In", "4b", 0.2276, 0.3382, 0.6372], ["In", "4b", 0.2998, 0.1258, 0.8194], ["In", "4b", 0.3919, 0.2417, 0.4191], ["Sn", "2a", 0.5953, 0, -0.047], ["Sn", "2a", 0.7717, 0, 0.4507], ["Sn", "4b", -0.0171, 0.1043, 0.6718], ["Sn", "4b", 0.1275, 0.1677, 0.4715], ["Sn", "4b", 0.0102, 0.3587, 0.7132], ["Sn", "4b", 0.2231, 0.1036, 0.2296], ["Sn", "4b", 0.3752, 0.3202, -0.0385], ["Bi", "2a", 0.4239, 0, 0.1163]], "relaxed_in": "r²SCAN", "starting_structure": "a calculated one from the Alexandria database"}, "ground_state": {"method": "r²SCAN", "program": "our DFT code", "energy_above_hull_meV_per_atom": 99, "magnetic_order": "none"}, "notes_on_the_results": {"notes": ["Part of In 5p lies far down, among the s bands, which pull its lower mark down to −8.7 eV, so that isn't given as a value.", "Within 1.5 eV of the Fermi level the density of states, per eV and atom and averaged over about 0.1 eV, is highest (0.52) at −1.20 eV. Within 1.5 eV of the Fermi level it is lowest (0.42) at +0.35 eV.", "The remaining notes are on the crystal's structure and ground state.", "The crystal's relaxation moved far from the starting structure."]}, "run_times": {"this_property": ["Our DFT code, r²SCAN single point with density of states (29 atoms, 4×4×4 k-mesh, 392-point k-mesh for the density of states): 16 min on 16 vCPUs (Intel Xeon)."]}}